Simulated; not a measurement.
{"formula": "CsTeSe3", "space_group": "P2_1/c", "property": "point defect", "of": {"defect": "Cl on Se's site", "site": ["Se", "4e", 0.3469, 0.0059, 0.7095]}, "method": {"name": "HSE06 supercell at one k-point, with the atoms held where r²SCAN+rVV10 left them after a search in PBEsol, and corrected for its size", "program": "VASP 6.6.1, with our DFT code for the band gap and the permittivities, and pydefect 0.10.1 for the correction", "known_error": "Twenty donors' levels were 0.13 eV from measured ones on average, but the eight deeper than 0.1 eV were 0.3 off and the worst 1.2."}, "notes": ["Charges from +1 to −1 were calculated, in a supercell of 60 atoms whose images lie 10.1 Å apart. There, at one mean-value k-point, away from Γ, VASP relaxed 13 defect structures with PBEsol, and then, with r²SCAN+rVV10, the best at each charge that the defect held. A relaxation stops, often at its first step in the second functional, once it is predicted to gain under 4 meV more in the first or 8 meV in the second, and that gain is counted. One that runs out of steps may have up to 50 meV left. The size correction (after Kumagai and Oba) uses a static permittivity of 8 to 23 by axis. Of three sites it is on the one that is lowest at a charge of +1, by 0.01 and 0.38 eV in PBEsol. Its other charges were started only there, and on another site its levels may differ.", "Only the nearest neighbours are listed, so longer bonds may be left out.", "The remaining notes are on the crystal's structure and ground state.", "Without spin–orbit coupling, a narrow gap in r²SCAN+rVV10 of a compound of Sb, Te, Hg or Tl can be too wide as well as too narrow."], "values": {"host_band_gap_eV": 1.3, "stable_charges": [1, -1], "further_charges_may_be_stable": true, "transition_levels": [{"charges": "+1/-1", "above_valence_band_eV": 0.38, "below_conduction_band_eV": 0.92}]}, "structure": {"cell": {"a": 7.44, "b": 6.756, "c": 13.426, "beta": 95.66}, "sites": [["Cs", "4e", 0.1384, 0.1104, 0.3568], ["Te", "4e", 0.3762, 0.5663, 0.6246], ["Se", "4e", 0.1151, 0.5975, 0.4678], ["Se", "4e", 0.3469, 0.0059, 0.7095], ["Se", "4e", 0.4528, 0.1982, 0.5798]], "relaxed_in": "r²SCAN+rVV10", "starting_structure": "a calculated one from the Materials Project"}, "ground_state": {"method": "r²SCAN+rVV10", "program": "our DFT code", "energy_above_hull_meV_per_atom": 0, "magnetic_order": "none"}, "notes_on_the_results": {"notes": ["VASP then ran HSE06 on four of the defect's structures and on the perfect cell, with the atoms held. Those are the states that were stable in r²SCAN or might become so, and the hybrid hasn't tested any other charge. The valence-band top is the perfect cell's highest level, moved by r²SCAN's step from its k-point to the true top, and the gap of 1.3 eV is HSE06's by our DFT code. These values leave out spin–orbit coupling, which narrows the ground state's gap by 0.02 eV.", "As the Fermi level rises through the gap, the defect's charge goes from +1 to −1. (+1/−1) lies 0.38 eV above the valence-band top and 0.92 eV below the conduction-band bottom. It takes more than one electron at once, but there the charge 0 lies 0.07 eV higher, so near that a negative U isn't shown.", "Counting from the valence-band top, the study from r²SCAN+rVV10's energies, in the same gap, has (+1/−1) at 0.30 eV.", "At a charge of +1, it has 1 Se at 2.83 Å and 2 Te at 3.17 to 3.30 Å, where Se had 1 Se at 2.37 Å and 2 Te at 2.91 to 3.20 Å, and lies 0.3 Å off the site, and one Se atom has moved 0.7 Å away from the defect's site. At a charge of −1, it has 2 Te at 3.05 to 3.09 Å, 2 Cs at 3.31 to 3.43 Å and 3 Se at 3.44 to 3.61 Å, where Se had 2 Se at 2.37 to 3.70 Å and 2 Te at 2.91 to 3.20 Å, and lies 0.8 Å off the site."]}, "run_times": {"this_property": ["Our DFT code, r²SCAN single point (20 atoms, 18 k-points): 13 s on 4 vCPUs (Intel Xeon 6975P-C).", "Our DFT code, r²SCAN single point (20 atoms, 60 k-points): 12 s on 16 vCPUs (AMD EPYC).", "Our DFT code, r²SCAN single point with band energies, 4 runs (20 atoms): from 16 s (18 k-points, bands at 10 k-points) to 97 s (18 k-points, bands at 26 k-points) on 4 vCPUs, summing to 4.0 min.", "Our DFT code, HSE06 single point with band energies (20 atoms, 24 k-points, bands at 3 k-points): 6.1 min on 32 vCPUs (Intel Xeon).", "Our DFT code, r²SCAN DFPT Γ-point phonons, permittivity and Born charges with their ground state (20 atoms, 36 k-points, further k-points of its own for the field's response): 4.0 min on 16 vCPUs (AMD EPYC).", "pydefect, finite-size charge corrections, 36 runs: 2 to 6 s each on 4 vCPUs (AMD EPYC), summing to 1.9 min.", "Its runs, timed or not, include those on the perfect crystal, and the semilocal search for the defect's structures."]}}